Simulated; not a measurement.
{"formula": "Y3IrO7", "space_group": "Cmcm", "property": "refractive index and optical absorption", "method": {"name": "r²SCAN by independent particles, moved to HSE06's gap, without excitons, local fields, phonons or spin–orbit coupling", "program": "dft", "known_error": "We have no test on magnets, and in our tests on 54 other crystals with direct gaps over 1.2 eV, it missed the refractive index measured below the gap by 3% on average."}, "notes": ["Spin–orbit coupling, which is left out, may change the gap and this spectrum.", "The onsets share the error of HSE06's gap. In our one test on a magnet of a 4d or 5d metal HSE06's gap was about 2 eV wider than the measured one, and in 44 magnetic insulators of 3d metals it missed by 0.7 eV on average.", "The remaining notes are on the crystal's structure and ground state.", "The magnetic orders were compared without spin–orbit coupling, which is strong on Ir, and can change which is lowest.", "r²SCAN can choose the wrong magnetic order, or give one to a crystal that really has none."], "caution": "Some of these results are doubtful; see the notes after them.", "structure": {"cell": {"a": 7.414, "b": 10.44, "c": 7.356}, "sites": [["Y", "4a", 0, 0, 0], ["Y", "8g", 0.2339, 0.2663, 0.25], ["Ir", "4b", 0, 0.5, 0], ["O", "4c", 0, 0.1365, 0.25], ["O", "4c", 0, 0.4286, 0.25], ["O", "4c", 0, 0.8685, 0.25], ["O", "16h", 0.1974, 0.3771, 0.5275]], "relaxed_in": "r²SCAN", "starting_structure": "a calculated one from the Alexandria database"}, "values": {"refractive_index_at_long_wavelengths": 2.34, "electronic_permittivity": 5.46, "refractive_index_at_589_nm": 2.4, "refractive_index_at_589_nm_by_polarisation": {"along a": 2.58, "along b": 2.31, "along c": 2.32}, "birefringence_at_long_wavelengths": 0.052, "birefringence_at_589_nm": 0.406, "abbe_number": null, "onset_of_direct_absorption_at_1_per_μm_eV": 1.74, "onset_above_band_gap_eV": 0.07, "onset_of_direct_absorption_at_10_per_μm_eV": 1.99, "direct_absorption_at_589_nm_per_μm": 9.6, "efficiency_of_an_ideal_solar_cell_0.5_μm_thick_by_direct_absorption_percent": 26.5}, "ground_state": {"method": "r²SCAN", "program": "dft", "energy_above_hull_meV_per_atom": 0, "magnetic_order": "antiferromagnetic"}, "notes_on_the_results": {"notes": ["Every transition is moved up by 1.21 eV, which makes the least direct gap 1.73 eV, as in HSE06. The band gap in HSE06 is 1.67 eV, and without phonons nothing is absorbed between the two.", "The transition across r²SCAN's least direct gap is forbidden or nearly so: its Kane energy 2|p|²/m is under 0.01 eV. No transition at that point up to 3.0 eV higher has a mean Kane energy of 1 eV.", "Some polarisation reaches 1 per μm at 1.73 eV, and at 1.94 eV all of them do, a spread of 0.21 eV. By axis, it is first reached at 1.80 eV along a, 1.75 eV along b and 1.73 eV along c.", "Up to 9 eV, the mean ε₂, smoothed, has peaks of 2.1 at 2.0 eV, 4.5 at 2.6 eV and 3.2 at 4.0 eV.", "Light of 589 nm lies above the direct gap, so the index there is the real part of a complex one, which we haven't tested and which can change fast with the wavelength. The mean index rises by 0.2188 from 656 to 486 nm, for an Abbe number of 6.4, which doesn't count, since the crystal absorbs at or near those wavelengths.", "Sunlight (AM1.5G) offers 23.4 mA/cm² above the band gap of 1.67 eV, of which a film 500 nm thick on a mirror, with no reflection at its front, absorbs 21.1 by direct transitions. With only the radiative loss of a perfect absorber with that gap, a film's efficiency would be 26.5%. That is as uncertain as the absorption near the edge.", "The shift exceeds the gap that it corrects, so the strength of the absorption near the edge is uncertain. Where that absorption is strong, the index is uncertain too, even at long wavelengths. In a magnet one shift for all transitions is crude, and those within an ion's own shell, which colour many such crystals, are missing. Its magnetic order, with its orbitals, has less symmetry than the given structure, and so adds to any difference between polarisations. Domains, or warmth, would average that part out. If p, d or f levels of Ir form a band edge, spin–orbit coupling mixes them, which can brighten a weak or forbidden transition, though not one that parity forbids, and can shrink the spread between polarisations.", "The order of its spins splits polarisations that the given structure makes alike, so the spread of the onsets is unsure, and the birefringence may owe something to that order.", "HSE06 can hold up moments and open a false gap in a compound of a 4d or 5d metal that is really a metal, as many ruthenates and molybdates are.", "The remaining notes are on the crystal's structure and ground state.", "The crystal's relaxation began in space group C222_1 with 22 atoms in the primitive cell, and ended within 0.03 Å of the higher symmetry of space group Cmcm.", "Learned potentials relaxed some other structures of this formula and put them higher, and DFT didn't calculate them, so one may still be lower.", "In its magnetic order, a distortion strains the crystal by up to 0.6% and shifts atoms by up to 0.04 Å, which is averaged out in the structure that is given.", "Without a U, the gap in r²SCAN of a compound with moments on an open d shell can be several times too narrow.", "By the formula's charges, its Ir has four 5d electrons, and in an octahedron spin–orbit coupling usually leaves such an ion with no moment (J = 0). So the real crystal may well have no moments on Ir, and no order of them. In our tests K₂OsBr₆ and Ba₂YIrO₆ kept their moments even with the coupling, though both are really non-magnetic (Warzanowski et al., doi:10.1103/PhysRevB.108.125120, 2023; and Hammerath et al., arXiv:1707.06027, 2017)."]}, "run_times": {"this_property": ["HSE06 single point with band energies (44 atoms, 18 k-points, bands at 5 k-points, spin-polarised): 2.0 min on 32 vCPUs (AMD EPYC).", "r²SCAN single point with independent-particle optics, 2 runs (44 atoms, 75 k-points, spin-polarised): 64 s (1 k-point for the optics, 136 empty bands) and 45 min (205 empty bands) on 16 vCPUs (AMD EPYC).", "Together these used 13 vCPU-hours."]}}